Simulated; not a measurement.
{"formula": "MgMnF5", "space_group": "P-1", "property": "magnetocrystalline anisotropy and orbital moments", "method": {"name": "r²SCAN with spin–orbit coupling, in the projected form, by second variation, without the spins' canting", "program": "dft", "known_error": "Our tests hardly cover such a crystal, and so don't give its error. r²SCAN has no unique form for spins that can tilt. On 60 random magnets with small cells, in the DFT code but with older PAW data and coarser k-meshes, the spin–orbit part in its multicollinear form, which we trust less, differed from the projected form's by a median of 21%, and had the other sign for 6."}, "notes": ["These values belong to the calculated collinear order, which may well not be the real one, and another order would have others.", "None of the insulators with first-row d³ or high-spin d⁵ ions that we set against measurement had a measured anisotropy over 0.3 meV per magnetic atom. Where the calculated one was larger, PBE and r²SCAN have differed by as much as a factor of two or three.", "The anisotropy is for 0 K, and includes the dipolar energy. We haven't tested the orbital moments against measurements.", "The remaining notes are on the crystal's structure and ground state.", "In our tests on five chlorides and bromides, the gap in r²SCAN with a U was up to 1.5 eV too narrow. We have tested no fluoride, whose gap may be several eV too narrow.", "r²SCAN+U can choose the wrong magnetic order, or give one to a crystal that really has none."], "caution": "Some of these results are doubtful; see the notes after them.", "values": {"anisotropy_constant_MJ_per_m3": 0.89, "anisotropy_energy_meV_per_magnetic_atom": 0.48, "easy_axis": "[0.04 1 0.90]", "hard_axis": "[1 −0.37 0.52]", "direction_is_clear_of_the_known_error": null, "orbital_moments_μB": {"spins along [0.04 1 0.90]": {"Mn1": -0.024, "Mn2": -0.025}, "spins along [1 0.92 −0.14]": {"Mn1": -0.009, "Mn2": -0.008}}}, "structure": {"cell": {"a": 5.082, "b": 5.361, "c": 7.261, "alpha": 106.23, "beta": 97.05, "gamma": 109.43}, "sites": [["Mg", "2i", 0.4671, 0.2563, 0.7787], ["Mn", "1a", 0, 0, 0], ["Mn", "1g", 0, 0.5, 0.5], ["F", "2i", 0.1342, 0.8994, 0.7337], ["F", "2i", 0.1958, 0.3894, 0.6682], ["F", "2i", 0.2588, 0.8797, 0.11], ["F", "2i", 0.3012, 0.3429, 0.0405], ["F", "2i", 0.3343, 0.6798, 0.4276]], "relaxed_in": "r²SCAN+U (U = 1.7 eV on Mn)", "starting_structure": "a calculated one from the Materials Project"}, "ground_state": {"method": "r²SCAN+U", "program": "dft", "energy_above_hull_meV_per_atom": 34, "magnetic_order": "ferrimagnetic", "kind_of_order_is_decided_in_this_method": false}, "notes_on_the_results": {"notes": ["In the calculated order, spins are opposed in all of the Mn1–Mn2 pairs at 3.86 Å and in all at 5.08 Å. An element's sites are numbered as they come in the structure. The real crystal's pattern can be another.", "These values may be far off, even in sign, since it is an insulator whose Mn has 4 of one spin's d orbitals, and none of the other's, over 80% full.", "Spin–orbit coupling is added to the collinear state by second variation. In r²SCAN the spin moments within atomic spheres are Mn1 3.23, Mn2 −3.22 μB. This calculation leaves out the U, so its moments and gap differ from the ground state's. Without spin–orbit coupling, and on a rough k-mesh, the gap is about 1.3 eV.", "The easiest direction comes out as [0.04 1 0.90]. Spins along [1 0.92 −0.14] cost 0.48 meV per magnetic atom more, and along [1 −0.37 0.52], the hardest, 0.70. The barrier between the first two is K = 0.89 MJ/m³.", "In meV per magnetic atom, the energy along [1 0.92 −0.14] less that along [0.04 1 0.90] is made of +0.53 from spin–orbit coupling in second variation and −0.04 from the dipolar fields between the atoms (without a sample's shape). Half the change in each element's spin–orbit energy is Mg +0.00, Mn +0.56, F −0.03. That splits what two elements cause together equally between them, and would add up to the first part if second order were exact.", "Orbital moments are means over a site's atoms, projected on orthogonalised (Löwdin) atomic orbitals, in second variation, and positive where parallel to the atom's spin.", "The dipolar part is summed over the spin density of the run without spin–orbit coupling. It leaves out each atom's field on itself, taking an atom to be all the points that lie nearest to it. With touching spheres as the atoms, it would be −0.02 meV per magnetic atom, in place of −0.04.", "In its projected form, r²SCAN sees the spin density only along the direction that is being tested, so a tilt of the spins away from that direction has no exchange field. Symmetry lets the spins cant when they lie along some of these directions. The projected form leaves out the energy of that canting, which can exceed the whole anisotropy, and reverse its sign. Second variation in the multicollinear form, which includes canting but can also give an ion a false anisotropy, above all one of spin ½, would make the whole energy along [1 0.92 −0.14] less that along [0.04 1 0.90] +0.46 meV per magnetic atom, in place of +0.48.", "The finest k-mesh has 480 points, with a smearing of 0.05 eV. The directions are compared by their free energies at that smearing. The PAW data and the cutoff, of 627 eV, are the defaults of the DFT code.", "The remaining notes are on the crystal's structure and ground state.", "Learned potentials relaxed some other structures of this formula and put them higher, and DFT didn't calculate them, so one may still be lower.", "Its opposed Mn moments are equal, as in an antiferromagnet, and it counts as ferrimagnetic only because no symmetry relates their sites."]}, "run_times": {"this_property": ["r²SCAN single point (14 atoms, 60 k-points, spin-polarised): 19 s on 4 vCPUs (Intel Xeon).", "NumPy and SciPy, dipolar sum over the spin density: 8 s on 4 vCPUs (Intel Xeon).", "r²SCAN single point with force-theorem magnetic anisotropy, continued from the converged state, 2 runs (14 atoms, 60 k-points, 480-point k-mesh for the non-self-consistent bands, spin-polarised): 3.9 to 4.3 min each on 4 vCPUs (Intel Xeon).", "Together these used 34 vCPU-minutes."]}}